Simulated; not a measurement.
{"material": "amorphous In₅₇Zn₂₉Al₁₄ oxide", "nominal_atomic_percent": {"Al": 5.94, "In": 24.2, "O": 57.54, "Zn": 12.31}, "how_its_cells_were_made": "The learned potential PET-MAD-S 1.6 cooled 6 melts of about 99 atoms (starting temperature 3100 to 3300 K) at 67 to 73 K/ps, with its pressure corrected to DFT's, to 45% of their starting temperature, and then to 300 K in a few ps. VASP, in r²SCAN+rVV10 without spin, then relaxed each glass's atoms and volume at 0 K. Springs kept the hot anions from pairing. So fast a quench leaves more disorder than a real glass has, and the composition may really crystallise or unmix.", "cell": "Number 3 of 6. One cell's values scatter about the glass's.", "atoms_in_the_cell": {"Al": 6, "In": 24, "O": 58, "Zn": 13}, "structure": {"method": "A learned potential's quench, last relaxed in r²SCAN+rVV10 by our DFT code.", "cubic_cell_side_angstrom": 10.88, "positions_angstrom": {"Al": [[1.37, 3.88, 8.85], [7.3, 9.68, 8.24], [10.17, 5.16, 10.05], [10.59, 7.03, 1.28], [1.52, 1.77, 3.01], [7.58, 6.13, 1.12]], "In": [[3.29, 6.94, 8.12], [10.63, 4.69, 4.03], [5.06, 4.78, 2.67], [3.59, 2.31, 7.71], [4.48, 1.53, 4.28], [4.54, 9.53, 6.33], [4.48, 10.23, 9.48], [3.65, 9.58, 2.89], [8.22, 2.56, 4.17], [8.76, 3.85, 7.05], [2.72, 4.6, 5.38], [9.86, 8.52, 9.18], [9.97, 1.04, 9.41], [9.77, 10.24, 5.69], [5.24, 1.35, 1.24], [9.1, 0.47, 2.12], [4.82, 7.31, 0.55], [6.78, 10.0, 3.96], [6.67, 6.81, 8.74], [5.69, 4.41, 6.32], [1.6, 9.94, 7.82], [8.07, 3.21, 0.98], [0.13, 6.16, 7.07], [4.83, 4.19, 10.22]], "O": [[2.83, 8.75, 9.36], [5.65, 0.26, 5.51], [1.86, 2.57, 1.52], [0.08, 8.28, 7.3], [9.01, 6.77, 2.0], [3.44, 5.57, 3.67], [5.47, 9.3, 0.15], [6.16, 2.53, 10.74], [0.32, 10.12, 9.51], [3.78, 5.21, 0.89], [3.45, 0.19, 7.67], [8.07, 9.54, 2.2], [4.81, 6.28, 9.51], [5.69, 8.7, 7.94], [10.37, 8.73, 4.43], [5.28, 10.83, 2.74], [0.88, 2.04, 9.13], [6.13, 6.98, 2.17], [8.55, 2.16, 8.33], [9.21, 3.79, 2.83], [9.88, 2.98, 5.5], [2.05, 8.58, 3.72], [10.46, 6.9, 10.36], [0.74, 5.87, 2.18], [1.36, 3.1, 4.23], [9.44, 5.64, 5.72], [7.53, 8.13, 4.78], [0.16, 0.61, 2.88], [7.26, 5.44, 7.33], [8.5, 0.39, 4.33], [1.68, 5.71, 8.38], [1.79, 3.4, 7.06], [6.52, 4.69, 1.16], [6.23, 5.18, 4.43], [0.56, 0.29, 6.44], [4.13, 2.95, 5.73], [3.04, 3.33, 9.5], [8.21, 7.98, 7.92], [7.13, 2.83, 5.91], [3.12, 8.17, 1.39], [3.64, 0.65, 0.02], [0.28, 8.7, 1.3], [5.43, 3.33, 8.24], [6.2, 0.26, 8.5], [10.19, 4.67, 8.36], [9.28, 1.57, 0.38], [8.69, 4.94, 0.02], [0.75, 4.37, 10.5], [8.34, 9.89, 9.74], [7.35, 1.76, 2.37], [4.67, 2.75, 2.67], [2.74, 0.58, 3.62], [7.25, 7.25, 10.66], [1.12, 5.99, 5.2], [4.08, 5.72, 6.63], [2.75, 8.49, 6.65], [8.22, 10.45, 6.96], [4.93, 8.73, 4.42]], "Zn": [[6.77, 2.05, 9.02], [0.59, 9.62, 3.0], [0.69, 2.17, 5.99], [7.36, 9.15, 0.44], [5.88, 7.04, 4.15], [2.35, 6.85, 2.81], [2.1, 1.85, 10.66], [1.28, 8.01, 5.35], [8.13, 6.96, 6.17], [1.73, 8.88, 0.06], [8.87, 8.02, 3.39], [7.06, 1.07, 6.68], [1.92, 4.48, 1.15]]}}, "density": {"method": "The volume that VASP's r²SCAN+rVV10 gave after the learned potential's quench.", "known_error": "It was 4% from the measured density (root mean square) in 45 oxide glasses and dense films.", "g_per_cm3": 6.05}, "thermal_conductivity": {"method": "Calculated by the harmonic theory of Allen and Feldman, in r²SCAN+rVV10 without spin, by our plane-wave PAW DFT code. That relaxed the cell's atoms again at its volume, to 0.003 eV/Å, and found its force constants by perturbation theory, at 500 eV and Γ. They were interpolated to 4×4×4 wavevectors, with the long-ranged forces of the Born charges. A mode's diffusivity sums its couplings to the others by the heat flux, and we gave that sum's delta function a Gaussian's standard deviation of 1 meV, which is four spacings of the lower half of the modes. The modes have Bose–Einstein statistics, and the structure is frozen at every temperature. Anharmonicity, the long free paths of sound waves, any electrons' heat and a film's interfaces are left out.", "known_error": "It usually reads low, and it failed its check on films. For about 55 bulk oxide glasses at room temperature, it gave a median 0.8 of the measured value, and 0.65 to 1.1 for eight in ten. About a quarter of those were measured as diffusivities, which we multiplied by our own heat capacities. For 19 oxide and nitride films the median was 0.8 too, but that range was 0.5 to 1.6, and it predicted the changes between one laboratory's films no better than assuming none. In–Zn and In–Ga–Zn oxides read 0.45 to 0.75, and no oxide of Hf or Zr could be checked. Other temperatures are nearly unchecked, and the cold values can be much lower still, as Si₃N₄'s was at 100 K.", "at_300_k_w_per_m_k": 0.785, "along_x_y_and_z_at_300_k_w_per_m_k": [0.829, 0.738, 0.787], "by_temperature_w_per_m_k": {"100 K": 0.454, "150 K": 0.588, "200 K": 0.679, "250 K": 0.742, "300 K": 0.785, "400 K": 0.837, "500 K": 0.865, "600 K": 0.882}}, "dielectric_response": {"method": "Perturbation theory in r²SCAN+rVV10 by our DFT code, on a shifted 2×2×2 mesh, with the ions' part from the harmonic modes at Γ. One soft mode can dominate that part in a cell.", "known_error": "These weren't themselves checked against measurements. In 356 oxide cells both constants were a median 2% above those of a method in VASP, whose static constant erred by about 25% against measured oxides. That one was 1.6 to 1.8 times too high for five of nine films with much La or Zr, and only 0.4 to 0.6 of the four highest measured constants, those of Nb₂O₅, SrTa₂O₆, LaLuO₃ and a bismuth borate.", "electronic_dielectric_constant": 4.21, "static_dielectric_constant": 14.2, "mean_born_charges_e": {"Al": 2.84, "In": 3.18, "O": -2.08, "Zn": 2.11}}, "run_times": ["r²SCAN+rVV10 relaxation, perturbation theory with a field and Allen–Feldman sums in our DFT code (101 atoms): 675 s on 16 vCPUs (AMD EPYC)."]}